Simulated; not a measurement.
{"formula": "Ba4Rh2AgZn", "space_group": "P-6m2", "property": "relaxed structure and formation energy", "method": {"name": "r²SCAN+rVV10", "program": "dft", "known_error": "On layered crystals in our tests, it missed measured formation enthalpies by 0.08 eV per atom and volumes by 1.9% on average. Its competing phases and elements may have used any of our builds. Put on one zero, their energies agreed within 0.13 meV per atom in nine of ten, but about one magnetic run in fifty ended in another state."}, "notes": ["A learned potential took the relaxation's first steps, and DFT finished it. No distortion of lower symmetry was looked for, except any that an order of spins or orbitals brings, so the crystal may be unstable against one.", "The hull is built from a list of measured and predicted phases of these elements, in the same method. Most of those were relaxed by a learned potential and then loosely by DFT, which in a few left the potential's cell as it was.", "In our tests the cohesive energies of 22 transition metals missed by 0.4 eV per atom on average, and a compound carries its elements' errors in proportion.", "The states at the Fermi level are averaged over about 0.1 eV.", "A label such as Ba1 counts that element's sites, in the structure's order.", "The formation energy is relative to bcc Ba, fcc Rh, fcc Ag and hcp Zn.", "Our list of phases has no other structure of this formula, so none was compared."], "structure": {"cell": {"a": 4.527, "c": 16.816}, "sites": [["Ba", "2g", 0, 0, 0.3779], ["Ba", "2h", "1/3", "2/3", 0.1217], ["Rh", "1e", "2/3", "1/3", 0], ["Rh", "1f", "2/3", "1/3", 0.5], ["Ag", "1a", 0, 0, 0], ["Zn", "1d", "1/3", "2/3", 0.5]], "relaxed_in": "r²SCAN+rVV10", "before_relaxation": {"source": "a calculated one from the Open Quantum Materials Database", "space_group": "P-6m2", "cell": {"a": 4.608, "c": 16.796}, "sites": [["Ba", "2g", 0, 0, 0.3774], ["Ba", "2h", "1/3", "2/3", 0.1229], ["Rh", "1e", "2/3", "1/3", 0], ["Rh", "1f", "2/3", "1/3", 0.5], ["Ag", "1a", 0, 0, 0], ["Zn", "1d", "1/3", "2/3", 0.5]]}}, "values": {"formation_energy_eV_per_atom": -0.225, "energy_above_hull_meV_per_atom": 52, "cohesive_energy_eV_per_atom": 3.4, "band_gap_eV": 0.0, "states_at_fermi_level_per_eV_per_atom": 0.69, "unenhanced_sommerfeld_coefficient_mJ_per_K2_per_mol_of_atoms": 1.64, "density_g_per_cm3": 5.17, "volume_Å3_per_atom": 37.31, "magnetic_order": "none", "dimensions_of_bonding": 2, "is_polar": false, "nearest_neighbours_Å": {"Rh–Ag": 2.61, "Rh–Zn": 2.61, "Ba–Rh": 3.32}, "neighbours": {"Ba1": "3 Rh at 3.32 Å and 3 Zn at 3.32 Å", "Ba2": "3 Rh at 3.32 Å and 3 Ag at 3.32 Å", "Rh1": "3 Ag at 2.61 Å and 6 Ba at 3.32 Å", "Rh2": "3 Zn at 2.61 Å and 6 Ba at 3.32 Å", "Ag": "3 Rh at 2.61 Å and 6 Ba at 3.32 Å", "Zn": "3 Rh at 2.61 Å and 6 Ba at 3.32 Å"}, "lowest_mixture_of_other_formulas": [{"formula": "Ba5Rh2Ag", "space_group": "I4/mcm", "share_of_atoms": 0.375, "formation_energy_eV_per_atom": -0.21, "structure_is_from": "Alexandria"}, {"formula": "Ba3Rh4Zn4", "space_group": "I-43m", "share_of_atoms": 0.344, "formation_energy_eV_per_atom": -0.399, "structure_is_from": "OQMD"}, {"formula": "BaAg", "space_group": "Pnma", "share_of_atoms": 0.156, "formation_energy_eV_per_atom": -0.242, "structure_is_from": "the Materials Project"}, {"formula": "Ba3Rh", "space_group": "C2/m", "share_of_atoms": 0.125, "formation_energy_eV_per_atom": -0.191, "structure_is_by_analogy": true}], "energy_above_that_mixture_meV_per_atom": 52}, "notes_on_the_results": {"notes": ["The strongest bonds, judged by their lengths, form layers, and the shortest contact between those is Ba–Ba at 5.04 Å.", "No lower state came from starting with parallel spins."]}, "run_times": {"relaxation_and_ground_state": ["The learned potential PET-MAD, first guess at the structure, which DFT may not use (8 atoms): 10 s on 4 vCPUs (AMD EPYC).", "r²SCAN+rVV10 single point, 4 runs (8 atoms): from 13 s (192 k-points, light settings) to 37 s (192 k-points, spin-polarised, light settings) on 4 vCPUs (AMD EPYC), summing to 1.8 min.", "r²SCAN+rVV10 relaxation, 2 runs (8 atoms): 14 s (192 k-points, 6 steps) and 14 s (363 k-points, 4 steps) on 16 vCPUs (AMD EPYC).", "r²SCAN+rVV10 single point with band energies (8 atoms, 243 k-points, bands at 90 k-points): 12 s on 16 vCPUs (AMD EPYC).", "Together these used 19 vCPU-minutes."]}}